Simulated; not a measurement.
{"formula": "TaVFe2Sb2", "space_group": "Pm", "property": "effective masses", "method": {"name": "r²SCAN without spin–orbit coupling or phonons, as the bare bands' conductivity masses, averaged over each edge's carriers at 300 K", "program": "The DFT code and BoltzTraP2 26.3.1", "known_error": "We have no test on magnets, whose masses depend strongly on the functional."}, "notes": ["A carrier's mass is the harmonic mean over directions.", "The distance to the next band is the least at one k-point, among the states within 0.1 eV of the edge.", "A density-of-states mass is that of one band with both spins which would hold as many carriers.", "Spin–orbit coupling on its heavy atoms can change the masses markedly.", "The moments are held in their order, which a real crystal may have lost at 300 K. Another order, even of nearly the same energy, can halve or double a heavy mass.", "Coordinates of k are in the reciprocal axes of the conventional cell.", "The remaining notes are on the crystal's structure and ground state.", "r²SCAN puts the magnetic metals Cr, Fe and Co too low in energy beside many of their compounds, so one that has been made can seem unstable, most of all where that element is among its competing phases.", "r²SCAN's large moments can open a gap in a chalcogenide or pnictide of Fe, Co or Ni that is really a metal, as FeSe is, though a real gap may also be over twice as wide.", "r²SCAN can choose the wrong magnetic order, or give one to a crystal that really has none."], "caution": "Some of these results are doubtful; see the notes after them.", "structure": {"cell": {"a": 8.281, "b": 4.146, "c": 12.423, "beta": 109.47}, "sites": [["Ta", "1a", 0, 0, 0], ["Ta", "1a", 0.2502, 0, 0.4991], ["Ta", "1a", 0.5015, 0, 0.0007], ["Ta", "1b", 0.1247, 0.5, 0.7488], ["V", "1a", 0.7513, 0, 0.5008], ["V", "1b", 0.3756, 0.5, 0.2511], ["V", "1b", 0.6272, 0.5, 0.7511], ["V", "1b", 0.876, 0.5, 0.25], ["Fe", "1a", 0.0594, 0, 0.6228], ["Fe", "1a", 0.3145, 0, 0.1272], ["Fe", "1a", 0.5661, 0, 0.6255], ["Fe", "1a", 0.814, 0, 0.1279], ["Fe", "1b", 0.188, 0.5, 0.3728], ["Fe", "1b", 0.4405, 0.5, 0.8739], ["Fe", "1b", 0.687, 0.5, 0.3751], ["Fe", "1b", 0.9344, 0.5, 0.8739], ["Sb", "1a", 0.1259, 0, 0.2499], ["Sb", "1a", 0.3788, 0, 0.7491], ["Sb", "1a", 0.6264, 0, 0.2525], ["Sb", "1a", 0.872, 0, 0.7485], ["Sb", "1b", 0.2516, 0.5, 0.0018], ["Sb", "1b", 0.5037, 0.5, 0.5007], ["Sb", "1b", 0.7511, 0.5, 0.0015], ["Sb", "1b", 0.9964, 0.5, 0.497]], "relaxed_in": "r²SCAN", "starting_structure": "a calculated one from the Open Quantum Materials Database"}, "values": {"electron_mass_mₑ": 0.51, "electron_masses_by_direction_mₑ": {"at 4° from the normal to the ab plane": 0.47, "along b": 0.51, "at 4° from a": 0.56}, "electron_density_of_states_mass_mₑ": 0.3, "effective_density_of_conduction_states_at_300_K_per_cm3": 4.1e+18, "conduction_bottom_at": "zone-boundary point k = (0, 0.5, 0.5)", "distance_to_the_next_conduction_band_of_its_spin_eV": 0.11, "distance_to_the_conduction_bottom_of_the_other_spin_eV": 0.6, "hole_mass_mₑ": 1.1, "hole_masses_by_direction_mₑ": {"at 3° from a": 0.78, "along b": 1.2, "at 3° from the normal to the ab plane": 1.5}, "hole_density_of_states_mass_mₑ": 1.2, "effective_density_of_valence_states_at_300_K_per_cm3": 3.4e+19, "valence_top_at": "zone-boundary point k = (0, 0, 0.5)", "distance_to_the_next_valence_band_of_its_spin_eV": 0.01, "distance_to_the_valence_top_of_the_other_spin_eV": 0.37}, "ground_state": {"method": "r²SCAN", "program": "dft", "energy_above_hull_meV_per_atom": 48, "magnetic_order": "ferrimagnetic"}, "notes_on_the_results": {"notes": ["HSE06 puts the conduction bottom near k = (0.5, 0.3, −0.5), so the electrons' masses may differ from these.", "The gap of these bands, 0.14 eV, is well under HSE06's, 0.32, but HSE06 can overstate the gaps of such compounds, so either may be the nearer.", "The real crystal may be a metal, without these band edges.", "The remaining notes are on the crystal's structure and ground state.", "The ground state's band edges weren't searched for again with spin–orbit coupling, so its gap with that may be too wide."]}, "run_times": {"this_property": ["r²SCAN single point with band energies, 5 runs (24 atoms, 120 k-points, spin-polarised): from 2.1 min (bands at 44 k-points) to 8.1 min (bands at 280 k-points) on 16 vCPUs (AMD EPYC), summing to 30 min.", "BoltzTraP2, band interpolation and Boltzmann transport (24 atoms, 14 bands, 549 irreducible k-points): 6 s on 4 vCPUs (Intel Xeon).", "Together these used 7.9 vCPU-hours."]}}